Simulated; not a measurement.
{"formula": "Ca3Co2Si4O14", "space_group": "C2/c", "property": "electric field gradients and quadrupole couplings", "method": {"name": "r²SCAN+U (U = 2.3 eV on Co)", "program": "dft", "known_error": "In our tests on 74 crystals, none a known magnet or with a U, 83 quadrupole couplings lay typically 10% from the measured ones, but small ones can be far off, and in four salts with nearly degenerate d orbitals Fe's Mössbauer splittings were mostly 1.6 to 3 times too large."}, "notes": ["The gradients are for atoms at rest. Vzz is the tensor's principal value of largest size. A coupling is the size of eQVzz/h, for the isotope's tabulated quadrupole moment Q (Stone, IAEA, INDC(NDS)-0833, 2021). A site's number counts its element's sites in the structure's order.", "The gradients are those of the magnetic state, whose order, uneven filling of the orbitals or slight distortion can give a site a gradient or an asymmetry that the structure's symmetry forbids. Where it makes a site's atoms differ, the largest is given. An NQR line leaves out the hyperfine field of that order, which would split it.", "The remaining notes are on the crystal's structure and ground state.", "In our tests on oxides, the gap in r²SCAN with a U missed measured ones by 0.5 eV on average, and was about as often too wide as too narrow.", "r²SCAN+U can choose the wrong magnetic order, or give one to a crystal that really has none."], "caution": "Some of these results are doubtful; see the notes after them.", "values": {"sites": {"Ca1": {"Vzz_1e21_V_per_m2": 2.48, "asymmetry": 0.09, "isotope": "43Ca", "quadrupole_coupling_size_MHz": 2.44, "highest_NQR_line_MHz": 0.523}, "Ca2": {"Vzz_1e21_V_per_m2": 2.79, "asymmetry": 0.99, "isotope": "43Ca", "quadrupole_coupling_size_MHz": 2.75, "highest_NQR_line_MHz": 0.528}, "Co1": {"Vzz_1e21_V_per_m2": 5.81, "asymmetry": 0.55, "Vzz_axis": "at 15° to its shortest bond (to O)", "isotope": "59Co", "quadrupole_coupling_size_MHz": 59.0, "highest_NQR_line_MHz": 12.2}, "Co2": {"Vzz_1e21_V_per_m2": -11.3, "asymmetry": 0.71, "Vzz_axis": "at 75° to its shortest bond (to O)", "isotope": "59Co", "quadrupole_coupling_size_MHz": 115, "highest_NQR_line_MHz": 23.4}, "Si1": {"Vzz_1e21_V_per_m2": -3.34, "asymmetry": 0.98}, "Si2": {"Vzz_1e21_V_per_m2": -3.69, "asymmetry": 0.65}, "O1": {"Vzz_1e21_V_per_m2": -6.72, "asymmetry": 0.8, "isotope": "17O", "quadrupole_coupling_size_MHz": 4.16, "highest_NQR_line_MHz": 1.14}, "O2": {"Vzz_1e21_V_per_m2": 7.43, "asymmetry": 0.29, "isotope": "17O", "quadrupole_coupling_size_MHz": 4.6, "highest_NQR_line_MHz": 1.36}, "O3": {"Vzz_1e21_V_per_m2": 4.17, "asymmetry": 0.4, "isotope": "17O", "quadrupole_coupling_size_MHz": 2.58, "highest_NQR_line_MHz": 0.752}, "O4": {"Vzz_1e21_V_per_m2": 4.57, "asymmetry": 0.81, "isotope": "17O", "quadrupole_coupling_size_MHz": 2.83, "highest_NQR_line_MHz": 0.772}, "O5": {"Vzz_1e21_V_per_m2": 6.65, "asymmetry": 0.71, "isotope": "17O", "quadrupole_coupling_size_MHz": 4.12, "highest_NQR_line_MHz": 1.14}, "O6": {"Vzz_1e21_V_per_m2": 3.92, "asymmetry": 0.41, "isotope": "17O", "quadrupole_coupling_size_MHz": 2.43, "highest_NQR_line_MHz": 0.707}, "O7": {"Vzz_1e21_V_per_m2": 6.42, "asymmetry": 0.57, "isotope": "17O", "quadrupole_coupling_size_MHz": 3.97, "highest_NQR_line_MHz": 1.13}}}, "structure": {"cell": {"a": 16.82, "b": 7.617, "c": 9.99, "beta": 122.81}, "sites": [["Ca", "4e", 0, 0.3447, 0.25], ["Ca", "8f", 0.1973, 0.031, 0.4598], ["Co", "4a", 0, 0, 0], ["Co", "4e", 0, 0.7899, 0.25], ["Si", "8f", 0.1259, 0.3348, 0.6462], ["Si", "8f", 0.1761, 0.292, 0.1561], ["O", "8f", 0.0518, 0.3988, 0.6903], ["O", "8f", 0.0644, 0.0367, 0.7175], ["O", "8f", 0.086, 0.2032, 0.4968], ["O", "8f", 0.1029, 0.164, 0.0155], ["O", "8f", 0.1654, 0.4962, 0.0926], ["O", "8f", 0.1805, 0.2903, 0.32], ["O", "8f", 0.2203, 0.2651, 0.8157]], "relaxed_in": "r²SCAN+U (U = 2.3 eV on Co)", "starting_structure": "a calculated one from the Materials Project"}, "ground_state": {"method": "r²SCAN+U", "program": "dft", "energy_above_hull_meV_per_atom": 41, "magnetic_order": "ferromagnetic", "kind_of_order_is_decided_in_this_method": false}, "notes_on_the_results": {"notes": ["By Löwdin's projections, Co1's d orbitals hold 6.86 electrons, and dxy + dx²−y² − (dxz + dyz)/2 − dz² is +0.59, with z along the axis of Vzz; Co2's d orbitals hold 7.10 electrons, and dxy + dx²−y² − (dxz + dyz)/2 − dz² is −0.59, with z along the axis of Vzz. These counts move charge from anions to cations, so they compare only between sites with like neighbours, and to about 0.03 electron. A positive imbalance makes Vzz more positive, but uneven p orbitals, which aren't counted, often outweigh it.", "Where the asymmetry is near 1, Vzz's sign and axis say little.", "The remaining notes are on the crystal's structure and ground state.", "The magnetic order is undecided, since the lowest states are too close to rank with confidence.", "The electrons with a U may settle in several states, and this is the lowest that a search found in this cell."]}, "run_times": {"this_property": ["r²SCAN+U single point with electric field gradients (46 atoms, 72 k-points, spin-polarised): 1.8 min on 16 vCPUs (AMD EPYC).", "r²SCAN+U single point (46 atoms, 72 k-points, spin-polarised): 2.1 min on 16 vCPUs (AMD EPYC).", "Together these used 62 vCPU-minutes."]}}